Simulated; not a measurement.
{"formula": "Li13Sn5", "space_group": "P-3m1", "property": "surface energy and work function", "of": {"face": "(0 0 0 1)", "termination": "half a plane of Li, with Li at 0.91 Å and Sn at 1.85 Å beneath it as cut"}, "method": {"name": "r²SCAN on a slab", "program": "dft", "known_error": "In our r²SCAN tests, work functions were 0.2 eV too low on average and up to 0.7 (37 faces of 16 crystals), and five elements' mean surface energies within 21% of measurement; compounds' are untested."}, "notes": ["The surface stress is rough: in our test on one face of a metal, it went from 0.8 to 1.9 N/m with the mesh and the thickness.", "The cut leaves half of one plane on each side, and a face that ends in a whole plane can have very different values.", "The cut breaks 36.8 Li–Li (2.85 to 3.26 Å) and 26.3 Li–Sn (2.76 to 3.28 Å) bonds per nm², for the two new faces together.", "The slab is bare and stoichiometric. A learned potential (PET-OMat) chose its cut and starting positions, from which r²SCAN relaxed it. A reconstruction may have been missed, and no other thickness was tried.", "The values leave out spin–orbit coupling."], "values": {"surface_energy_J_per_m2": 0.55, "work_function_eV": 2.45, "tensile_surface_stress_averaged_over_directions_N_per_m": 0.0, "outer_atoms_move_out_from_slab_middle_A": {"Li": -0.66}}, "structure": {"cell": {"a": 4.684, "c": 17.044}, "sites": [["Li", "1a", 0, 0, 0], ["Li", "2c", 0, 0, 0.1723], ["Li", "2c", 0, 0, 0.337], ["Li", "2d", "1/3", "2/3", 0.0534], ["Li", "2d", "1/3", "2/3", 0.2171], ["Li", "2d", "1/3", "2/3", 0.3891], ["Li", "2d", "1/3", "2/3", 0.5541], ["Sn", "1b", 0, 0, 0.5], ["Sn", "2d", "1/3", "2/3", 0.7226], ["Sn", "2d", "1/3", "2/3", 0.8913]], "relaxed_in": "r²SCAN", "starting_structure": "a measured one from the Crystallography Open Database", "slab": {"atoms": 36, "thickness_A": 17.0, "surface_cell": {"a": 4.68, "b": 8.11, "gamma": 90.0}}}, "ground_state": {"method": "r²SCAN", "program": "dft", "energy_above_hull_meV_per_atom": 0, "magnetic_order": "none"}, "notes_on_the_results": {"notes": ["Another cut of this face gives 0.51 J/m², as the mean of its two sides."]}, "run_times": {"this_property": ["The learned potential PET-OMat, first guess at the structure, which DFT may not use (18 atoms): 10 s on 4 vCPUs (AMD EPYC).", "The learned potential PET-OMat, screening and relaxations of candidate slabs, 4 runs: from 91 s (at most 112 atoms, 1 face) to 4.8 min (at most 112 atoms, 13 faces) on 16 vCPUs (AMD EPYC), summing to 12 min.", "r²SCAN relaxation in a fixed cell, 7 runs (cell with vacuum): from 10 s (18 atoms, 64 k-points, 4 steps) to 4.3 min (108 atoms, 12 k-points, 6 steps) on 16 vCPUs, summing to 8.9 min.", "r²SCAN single point, 12 runs: from 8 s (18 atoms, 144 k-points, cell with vacuum) to 2.3 min (54 atoms, 48 k-points, cell with vacuum) on 16 vCPUs, summing to 11 min.", "Together these used 8.6 vCPU-hours.", "These runs were for 7 cuts of its faces together."]}}